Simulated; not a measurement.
{"formula": "Cs2SnF4", "space_group": "Cmcm", "property": "refractive index and optical absorption", "method": {"name": "r²SCAN by independent particles, moved to HSE06's gap, without excitons, local fields, phonons or spin–orbit coupling", "program": "dft", "known_error": "In our tests on 54 crystals with direct gaps over 1.2 eV, it missed the refractive index measured below the gap by 3% on average, while Abbe numbers were about a quarter too high, and absorption near the edge was often only half the measured."}, "notes": ["The onsets share the error of HSE06's gap. In our tests on 31 oxides and halides of Zn, Cd, Ga, In, Ge, Sn or Sb, HSE06's gap was nearly always narrower than the measured one, by 0.55 eV on average.", "Coordinates of k are in the reciprocal axes of the conventional cell.", "The remaining notes are on the crystal's structure and ground state.", "The gap of a halide in r²SCAN is typically 25 to 35% too narrow, by our tests."], "values": {"refractive_index_at_long_wavelengths": 1.66, "electronic_permittivity": 2.74, "refractive_index_at_589_nm": 1.78, "refractive_index_at_589_nm_by_polarisation": {"along a": 1.6, "along b": 1.59, "along c": 2.11}, "birefringence_at_long_wavelengths": 0.255, "birefringence_at_589_nm": 0.527, "abbe_number": null, "onset_of_direct_absorption_at_1_per_μm_eV": 2.74, "onset_above_band_gap_eV": 0.03, "onset_of_direct_absorption_at_10_per_μm_eV": 2.76, "direct_absorption_at_589_nm_per_μm": 0, "efficiency_of_an_ideal_solar_cell_0.5_μm_thick_by_direct_absorption_percent": 8.0}, "structure": {"cell": {"a": 9.539, "b": 12.506, "c": 6.102}, "sites": [["Cs", "8g", 0.2314, 0.1498, 0.25], ["Sn", "4c", 0, 0.4181, 0.25], ["F", "8f", 0, 0.2974, 0.0238], ["F", "8g", 0.2264, 0.3907, 0.25]], "relaxed_in": "r²SCAN", "starting_structure": "a calculated one from the Alexandria database"}, "ground_state": {"method": "r²SCAN", "program": "dft", "energy_above_hull_meV_per_atom": 12, "magnetic_order": "none"}, "notes_on_the_results": {"notes": ["Every transition is moved up by 0.54 eV, which makes the least direct gap 2.74 eV, as in HSE06. The band gap in HSE06 is 2.71 eV, and without phonons nothing is absorbed between the two.", "The transition across r²SCAN's least direct gap, at the zone-boundary point k = (0, 1, 0), is allowed: its Kane energy 2|p|²/m is 2.64 eV, as a mean over polarisations (0.00 along a, 0.00 along b and 7.9 along c).", "Some polarisation reaches 1 per μm at 2.74 eV, and at 5.97 eV all of them do, a spread of 3.23 eV. By axis, it is first reached at 5.97 eV along a, 4.39 eV along b and 2.74 eV along c.", "Up to 10 eV, the mean ε₂, smoothed by 0.1 eV, has peaks of 3.4 at 2.9 eV, 2.2 at 6.5 eV, 2.3 at 7.0 eV and 0.94 at 7.7 eV.", "The mean index rises by 0.2560 from 656 to 486 nm, for an Abbe number of 3.1, which doesn't count, since the crystal absorbs at or near those wavelengths.", "Sunlight (AM1.5G) offers 3.9 mA/cm² above the band gap of 2.71 eV, of which a film 500 nm thick on a mirror, with no reflection at its front, absorbs 3.6. With only the radiative loss of a perfect absorber with that gap, a film's efficiency would be 8.0%."]}, "run_times": {"this_property": ["HSE06 single point with band energies (14 atoms, 36 k-points, bands at 2 k-points): 15 s on 16 vCPUs (Intel Xeon).", "r²SCAN single point with independent-particle optics (14 atoms, 54 k-points, 126 bands, k·p interpolation between the k-points): 73 s on 4 vCPUs (Intel Xeon).", "r²SCAN single point with independent-particle optics (14 atoms, 54 k-points, 1 k-point for the optics, 26 empty bands): 28 s on 4 vCPUs (Intel Xeon).", "Together these used 11 vCPU-minutes."]}}